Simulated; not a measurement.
{"series": "The ions of WFₙ(NH2), in the gas", "what_changes": "the number of F ligands, n", "about": "These values are gathered from the members' own records, and the series may have further members that aren't given here. A pair of members is compared in the methods that have both. The methods disagree on it if two put it in opposite orders, each by more than any stated margin, and it's otherwise too close to tell if one is within that margin. Signs are counted likewise. A percentage is null where the mean size is within the margin. Agreement between methods doesn't show that they're right.", "quantities": [{"quantity": "the vertical ionisation energy, in eV", "methods_and_checks": ["Single points in PySCF, in a triple-zeta basis with diffuse functions (quadruple zeta for CCSD(T)), on ωB97X-D3(BJ) structures, with a shared spin–orbit shift and, unless the value is vertical, zero-point energy. A member may never have been made. The check that follows covers only the members that are marked as within it. On 24 measured vertical ionisation energies of transition metals' compounds (d⁰ and d¹⁰ halides and oxides, metallocenes and two carbonyls), ωB97M-V is off by a mean of 0.22 eV (2.3%), which passes the limit of 5% that was set beforehand, as do its trends."], "members": [{"member": "W(NH2)", "note": "The methods disagree on the spin of W(NH2): the sextet is lower in PBE0-D3(BJ) and r²SCAN-D4, by up to 0.19 eV. The relaxed W(NH2) is taken as the quartet in every method.", "ωB97M-V": 6.98, "PBE0-D3(BJ)": 6.61, "r²SCAN-D4": 6.49, "B2GP-PLYP-D3(BJ)": 6.83, "CCSD(T)": 6.9}, {"member": "WF(NH2)", "note": "The methods disagree on the spin of WF(NH2): the quintet is lower in PBE0-D3(BJ) and r²SCAN-D4, by up to 0.37 eV. The relaxed WF(NH2) is taken as the triplet in every method. The methods disagree on the spin of WF(NH2): the singlet is lower in r²SCAN-D4, by up to 0.10 eV. The relaxed WF(NH2) is taken as the triplet in every method.", "ωB97M-V": 7.77, "PBE0-D3(BJ)": 7.39, "r²SCAN-D4": 7.18, "B2GP-PLYP-D3(BJ)": 7.6, "CCSD(T)": 7.57}, {"member": "WF2(NH2)", "note": "The methods disagree on the spin of WF2(NH2): the quartet is lower in PBE0-D3(BJ) and r²SCAN-D4, by up to 0.15 eV. The relaxed WF2(NH2) is taken as the doublet in every method.", "ωB97M-V": 7.92, "PBE0-D3(BJ)": 7.73, "r²SCAN-D4": 7.69, "B2GP-PLYP-D3(BJ)": 7.82, "CCSD(T)": 7.87}, {"member": "WF3(NH2)", "note": "In the reference determinant of B2GP-PLYP-D3(BJ), WF3(NH2)⁺ at the neutral's structure is a mixture of spins (⟨S²⟩ is 1.02, against 0.75 for a pure doublet), which makes B2GP-PLYP-D3(BJ) less sure.", "ωB97M-V": 9.11, "PBE0-D3(BJ)": 8.84, "r²SCAN-D4": 8.63, "B2GP-PLYP-D3(BJ)": 9.12, "CCSD(T)": 8.98}, {"member": "WF4(NH2)", "ωB97M-V": 9.06, "PBE0-D3(BJ)": 8.92, "r²SCAN-D4": 8.57, "B2GP-PLYP-D3(BJ)": 8.8, "CCSD(T)": 8.91}, {"member": "WF5(NH2)", "ωB97M-V": 11.57, "PBE0-D3(BJ)": 11.45, "r²SCAN-D4": 11.25, "B2GP-PLYP-D3(BJ)": 11.54, "CCSD(T)": 11.65}], "agreement": {"margin": 0.05, "all methods": {"on_each_member's_sign": {"agree": 6, "disagree": 0}, "on_each_pair's_order": {"agree": 14, "disagree": 1}}, "PBE0-D3(BJ) against ωB97M-V": {"on_each_member's_sign": {"agree": 6, "disagree": 0}, "on_each_pair's_order": {"agree": 14, "disagree": 0, "too_close_to_tell": 1}, "mean_difference": -0.245, "mean_absolute_difference_as_percent_of_the_mean_size": 2.8, "mean_absolute_difference_in_changes_between_members_as_percent_of_their_mean_size": 7.4}, "r²SCAN-D4 against ωB97M-V": {"on_each_member's_sign": {"agree": 6, "disagree": 0}, "on_each_pair's_order": {"agree": 14, "disagree": 0, "too_close_to_tell": 1}, "mean_difference": -0.433, "mean_absolute_difference_as_percent_of_the_mean_size": 5.0, "mean_absolute_difference_in_changes_between_members_as_percent_of_their_mean_size": 8.3}, "B2GP-PLYP-D3(BJ) against ωB97M-V": {"on_each_member's_sign": {"agree": 6, "disagree": 0}, "on_each_pair's_order": {"agree": 14, "disagree": 0, "too_close_to_tell": 1}, "mean_difference": -0.117, "mean_absolute_difference_as_percent_of_the_mean_size": 1.4, "mean_absolute_difference_in_changes_between_members_as_percent_of_their_mean_size": 6.5}, "CCSD(T) against ωB97M-V": {"on_each_member's_sign": {"agree": 6, "disagree": 0}, "on_each_pair's_order": {"agree": 14, "disagree": 0, "too_close_to_tell": 1}, "mean_difference": -0.0883, "mean_absolute_difference_as_percent_of_the_mean_size": 1.3, "mean_absolute_difference_in_changes_between_members_as_percent_of_their_mean_size": 6.2}}}, {"quantity": "the adiabatic ionisation energy, in eV", "methods_and_checks": ["Single points in PySCF, in a triple-zeta basis with diffuse functions (quadruple zeta for CCSD(T)), on ωB97X-D3(BJ) structures, with a shared spin–orbit shift and, unless the value is vertical, zero-point energy. A member may never have been made. Each ion has the lowest form that any start reached. Other isomers weren't searched for, and may lie lower. The check that follows covers only the members that are marked as within it. On 23 measured adiabatic ionisation energies of transition metals' compounds (small oxides, carbonyls, Cp compounds and three monofluorides), ωB97M-V is off by a mean of 0.22 eV (2.9%), which passes the limit of 5% that was set beforehand, as do its trends."], "members": [{"member": "W(NH2)", "note": "The methods disagree on the spin of W(NH2): the sextet is lower in PBE0-D3(BJ) and r²SCAN-D4, by up to 0.19 eV. The relaxed W(NH2) is taken as the quartet in every method.", "ωB97M-V": 6.98, "PBE0-D3(BJ)": 6.6, "r²SCAN-D4": 6.48, "B2GP-PLYP-D3(BJ)": 6.83, "CCSD(T)": 6.9}, {"member": "WF(NH2)", "note": "The methods disagree on the spin of WF(NH2): the quintet is lower in PBE0-D3(BJ) and r²SCAN-D4, by up to 0.37 eV. The relaxed WF(NH2) is taken as the triplet in every method. The methods disagree on the spin of WF(NH2): the singlet is lower in r²SCAN-D4, by up to 0.10 eV. The relaxed WF(NH2) is taken as the triplet in every method.", "ωB97M-V": 7.62, "PBE0-D3(BJ)": 7.24, "r²SCAN-D4": 7.03, "B2GP-PLYP-D3(BJ)": 7.47, "CCSD(T)": 7.47}, {"member": "WF2(NH2)", "note": "The methods disagree on the spin of WF2(NH2): the quartet is lower in PBE0-D3(BJ) and r²SCAN-D4, by up to 0.15 eV. The relaxed WF2(NH2) is taken as the doublet in every method. The methods disagree on the spin of WF2(NH2)⁺: the singlet is lower in ωB97M-V, by up to 0.02 eV. The relaxed WF2(NH2)⁺ is taken as the triplet in every method.", "ωB97M-V": 7.85, "PBE0-D3(BJ)": 7.64, "r²SCAN-D4": 7.62, "B2GP-PLYP-D3(BJ)": 7.76, "CCSD(T)": 7.83}, {"member": "WF3(NH2)", "ωB97M-V": 7.82, "PBE0-D3(BJ)": 7.55, "r²SCAN-D4": 7.54, "B2GP-PLYP-D3(BJ)": 7.73, "CCSD(T)": 7.9}, {"member": "WF4(NH2)", "ωB97M-V": 8.6, "PBE0-D3(BJ)": 8.45, "r²SCAN-D4": 8.19, "B2GP-PLYP-D3(BJ)": 8.43, "CCSD(T)": 8.55}, {"member": "WF5(NH2)", "ωB97M-V": 10.28, "PBE0-D3(BJ)": 10.2, "r²SCAN-D4": 10.09, "B2GP-PLYP-D3(BJ)": 10.27, "CCSD(T)": 10.35}], "agreement": {"margin": 0.05, "all methods": {"on_each_member's_sign": {"agree": 6, "disagree": 0}, "on_each_pair's_order": {"agree": 14, "disagree": 1}}, "PBE0-D3(BJ) against ωB97M-V": {"on_each_member's_sign": {"agree": 6, "disagree": 0}, "on_each_pair's_order": {"agree": 14, "disagree": 0, "too_close_to_tell": 1}, "mean_difference": -0.245, "mean_absolute_difference_as_percent_of_the_mean_size": 3.0, "mean_absolute_difference_in_changes_between_members_as_percent_of_their_mean_size": 11.6}, "r²SCAN-D4 against ωB97M-V": {"on_each_member's_sign": {"agree": 6, "disagree": 0}, "on_each_pair's_order": {"agree": 14, "disagree": 0, "too_close_to_tell": 1}, "mean_difference": -0.367, "mean_absolute_difference_as_percent_of_the_mean_size": 4.5, "mean_absolute_difference_in_changes_between_members_as_percent_of_their_mean_size": 15.1}, "B2GP-PLYP-D3(BJ) against ωB97M-V": {"on_each_member's_sign": {"agree": 6, "disagree": 0}, "on_each_pair's_order": {"agree": 14, "disagree": 0, "too_close_to_tell": 1}, "mean_difference": -0.11, "mean_absolute_difference_as_percent_of_the_mean_size": 1.3, "mean_absolute_difference_in_changes_between_members_as_percent_of_their_mean_size": 5.3}, "CCSD(T) against ωB97M-V": {"on_each_member's_sign": {"agree": 6, "disagree": 0}, "on_each_pair's_order": {"agree": 14, "disagree": 0, "too_close_to_tell": 1}, "mean_difference": -0.025, "mean_absolute_difference_as_percent_of_the_mean_size": 0.9, "mean_absolute_difference_in_changes_between_members_as_percent_of_their_mean_size": 8.4}}}, {"quantity": "the adiabatic electron affinity, in eV", "methods_and_checks": ["Single points in PySCF, in a triple-zeta basis with diffuse functions (quadruple zeta for CCSD(T)), on ωB97X-D3(BJ) structures, with a shared spin–orbit shift and, unless the value is vertical, zero-point energy. A member may never have been made. Each ion has the lowest form that any start reached. Other isomers weren't searched for, and may lie lower. The check that follows covers only the members that are marked as within it. On 36 measured adiabatic electron affinities of transition metals' compounds (mostly oxides and carbonyls, with only two halides), ωB97M-V is off by a mean of 0.20 eV (9.8%), which passes the limit of 12% that was set beforehand, as do its trends."], "members": [{"member": "W(NH2)", "note": "The methods disagree on the spin of W(NH2): the sextet is lower in PBE0-D3(BJ) and r²SCAN-D4, by up to 0.19 eV. The relaxed W(NH2) is taken as the quartet in every method. In r²SCAN-D4 the adiabatic affinity is above the vertical detachment energy, by up to 0.17 eV in electronic energy, which a method's own lowest structures and states couldn't give. These are single points on ωB97X-D3(BJ)'s, so at least one of the two values is poor there.", "ωB97M-V": 0.52, "PBE0-D3(BJ)": 0.61, "r²SCAN-D4": 0.69, "B2GP-PLYP-D3(BJ)": 0.46, "CCSD(T)": 0.59}, {"member": "WF(NH2)", "note": "The methods disagree on the spin of WF(NH2): the quintet is lower in PBE0-D3(BJ) and r²SCAN-D4, by up to 0.37 eV. The relaxed WF(NH2) is taken as the triplet in every method. The methods disagree on the spin of WF(NH2): the singlet is lower in r²SCAN-D4, by up to 0.10 eV. The relaxed WF(NH2) is taken as the triplet in every method. Its own record has more doubts.", "ωB97M-V": 0.79, "PBE0-D3(BJ)": 0.88, "r²SCAN-D4": 0.88, "B2GP-PLYP-D3(BJ)": 0.8, "CCSD(T)": 0.95}, {"member": "WF2(NH2)", "note": "The methods disagree on the spin of WF2(NH2): the quartet is lower in PBE0-D3(BJ) and r²SCAN-D4, by up to 0.15 eV. The relaxed WF2(NH2) is taken as the doublet in every method. In the reference determinant of B2GP-PLYP-D3(BJ), WF2(NH2)⁻ is a mixture of spins (⟨S²⟩ is 2.20, against 2.00 for a pure triplet), which makes B2GP-PLYP-D3(BJ) less sure.", "ωB97M-V": 0.7, "PBE0-D3(BJ)": 0.76, "r²SCAN-D4": 0.68, "B2GP-PLYP-D3(BJ)": 0.73, "CCSD(T)": 0.85}, {"member": "WF3(NH2)", "ωB97M-V": 1.44, "PBE0-D3(BJ)": 1.37, "r²SCAN-D4": 1.24, "B2GP-PLYP-D3(BJ)": 1.35, "CCSD(T)": 1.41}, {"member": "WF4(NH2)", "ωB97M-V": 1.57, "PBE0-D3(BJ)": 1.39, "r²SCAN-D4": 1.18, "B2GP-PLYP-D3(BJ)": 1.45, "CCSD(T)": 1.57}, {"member": "WF5(NH2)", "ωB97M-V": 2.77, "PBE0-D3(BJ)": 2.55, "r²SCAN-D4": 2.27, "B2GP-PLYP-D3(BJ)": 2.58, "CCSD(T)": 2.71}], "agreement": {"margin": 0.05, "all methods": {"on_each_member's_sign": {"agree": 6, "disagree": 0}, "on_each_pair's_order": {"agree": 13, "disagree": 1, "too_close_to_tell": 1}}, "PBE0-D3(BJ) against ωB97M-V": {"on_each_member's_sign": {"agree": 6, "disagree": 0}, "on_each_pair's_order": {"agree": 14, "disagree": 0, "too_close_to_tell": 1}, "mean_difference": -0.0383, "mean_absolute_difference_as_percent_of_the_mean_size": 9.1, "mean_absolute_difference_in_changes_between_members_as_percent_of_their_mean_size": 17.2}, "r²SCAN-D4 against ωB97M-V": {"on_each_member's_sign": {"agree": 6, "disagree": 0}, "on_each_pair's_order": {"agree": 13, "disagree": 1, "too_close_to_tell": 1}, "mean_difference": -0.142, "mean_absolute_difference_as_percent_of_the_mean_size": 17.6, "mean_absolute_difference_in_changes_between_members_as_percent_of_their_mean_size": 34.3}, "B2GP-PLYP-D3(BJ) against ωB97M-V": {"on_each_member's_sign": {"agree": 6, "disagree": 0}, "on_each_pair's_order": {"agree": 15, "disagree": 0}, "mean_difference": -0.07, "mean_absolute_difference_as_percent_of_the_mean_size": 6.4, "mean_absolute_difference_in_changes_between_members_as_percent_of_their_mean_size": 10.5}, "CCSD(T) against ωB97M-V": {"on_each_member's_sign": {"agree": 6, "disagree": 0}, "on_each_pair's_order": {"agree": 15, "disagree": 0}, "mean_difference": 0.0483, "mean_absolute_difference_as_percent_of_the_mean_size": 6.0, "mean_absolute_difference_in_changes_between_members_as_percent_of_their_mean_size": 11.8}}}, {"quantity": "the peak of the total cross section for ionisation by electrons, in Å²", "methods_and_checks": ["The binary-encounter-Bethe (BEB) model, on PySCF's Hartree–Fock orbitals with its threshold moved to DFT's ionisation energy, or on G₀W₀'s levels from ωB97X-D3(BJ). Both have core potentials beyond Ne. On 1 measured peak cross section of a transition metal's compound, BEB on Hartree–Fock's levels is off by 0.30 Å² (2.0%), but that is too few to judge."], "members": [{"member": "W(NH2)", "note": "The methods disagree on the spin of W(NH2): the sextet is lower in PBE0-D3(BJ) and r²SCAN-D4, by up to 0.19 eV. The relaxed W(NH2) is taken as the quartet in every method.", "BEB on Hartree–Fock's levels": 8.6, "BEB on G₀W₀'s levels": 10.7}, {"member": "WF(NH2)", "note": "The methods disagree on the spin of WF(NH2): the quintet is lower in PBE0-D3(BJ) and r²SCAN-D4, by up to 0.37 eV. The relaxed WF(NH2) is taken as the triplet in every method. The methods disagree on the spin of WF(NH2): the singlet is lower in r²SCAN-D4, by up to 0.10 eV. The relaxed WF(NH2) is taken as the triplet in every method.", "BEB on Hartree–Fock's levels": 8.37, "BEB on G₀W₀'s levels": 10.2}, {"member": "WF2(NH2)", "note": "The methods disagree on the spin of WF2(NH2): the quartet is lower in PBE0-D3(BJ) and r²SCAN-D4, by up to 0.15 eV. The relaxed WF2(NH2) is taken as the doublet in every method.", "BEB on Hartree–Fock's levels": 8.96, "BEB on G₀W₀'s levels": 10.8}, {"member": "WF3(NH2)", "BEB on Hartree–Fock's levels": 9.17, "BEB on G₀W₀'s levels": 10.9}, {"member": "WF4(NH2)", "BEB on Hartree–Fock's levels": 9.52, "BEB on G₀W₀'s levels": 11.7}, {"member": "WF5(NH2)", "BEB on Hartree–Fock's levels": 10.0, "BEB on G₀W₀'s levels": 12.4}], "agreement": {"BEB on G₀W₀'s levels against BEB on Hartree–Fock's levels": {"on_each_member's_sign": {"agree": 6, "disagree": 0}, "on_each_pair's_order": {"agree": 15, "disagree": 0}, "mean_difference": 2.01, "mean_absolute_difference_as_percent_of_the_mean_size": 22.1, "mean_absolute_difference_in_changes_between_members_as_percent_of_their_mean_size": 41.9}}}, {"quantity": "the mean static electronic polarisability, in Å³", "methods_and_checks": ["ωB97M-V without its VV10 term, in PySCF, with all electrons in x2c-TZVPPall and diffuse functions. The polarisability is the electronic part alone, from the dipole in small static fields. The check that follows covers only the members that are marked as within it. On 16 measured polarisabilities (of hydrides, halides, three metallocenes and OsO4), ωB97M-V is off by a mean of 0.31 Å³ (3.6%), which passes the limit of 6% that was set beforehand, as do its trends."], "members": [{"member": "W(NH2)", "note": "The methods disagree on the spin of W(NH2): the sextet is lower in PBE0-D3(BJ) and r²SCAN-D4, by up to 0.19 eV. The relaxed W(NH2) is taken as the quartet in every method.", "ωB97M-V": 12.5}, {"member": "WF(NH2)", "note": "The methods disagree on the spin of WF(NH2): the quintet is lower in PBE0-D3(BJ) and r²SCAN-D4, by up to 0.37 eV. The relaxed WF(NH2) is taken as the triplet in every method. The methods disagree on the spin of WF(NH2): the singlet is lower in r²SCAN-D4, by up to 0.10 eV. The relaxed WF(NH2) is taken as the triplet in every method.", "ωB97M-V": 9.56}, {"member": "WF2(NH2)", "note": "The methods disagree on the spin of WF2(NH2): the quartet is lower in PBE0-D3(BJ) and r²SCAN-D4, by up to 0.15 eV. The relaxed WF2(NH2) is taken as the doublet in every method.", "ωB97M-V": 8.4}, {"member": "WF3(NH2)", "ωB97M-V": 8.08}, {"member": "WF4(NH2)", "ωB97M-V": 7.56}, {"member": "WF5(NH2)", "ωB97M-V": 8.43}]}]}